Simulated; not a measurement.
{"formula": "Nb8W2Mo", "space_group": "C2/m", "property": "optical response and colour of a metal", "method": {"name": "r²SCAN", "program": "dft", "known_error": "In our tests on 21 metals, its reflectance near 633 nm missed the measured one by 4 percentage points in the median, but by 19 to 28 in copper, TiN and AuAl₂, and in an earlier test by 38 in VN."}, "notes": ["The spectrum is that of independent particles, without local fields or spin–orbit coupling. The free electrons' damping isn't calculated, but taken as 0.1 eV. The transitions between bands are smeared by 0.1 eV, and their lifetimes, which would smooth peaks and dips, are left out.", "A reflectance is a flat surface's at normal incidence, and the colour is that of its mirror reflection in daylight. They and ε are means over polarisations. The film is free-standing and has that mean ε, and the sunlight is AM1.5G. The sphere is far smaller than the wavelength, and a value for a range is a mean over photon energy.", "The lowest plasmon is taken as the first energy at which ε₁ rises through zero with an ε₂ under 2, or under 5 if that zero is sharp. The strongest peak of energy loss can lie far higher. Over 8 eV ε₁ often grazes zero, so the plasmon can be many eV wide, and another zero could have counted. Its energy hasn't been tested against measurement."], "structure": {"cell": {"a": 13.438, "b": 4.62, "c": 7.097, "beta": 120.15}, "sites": [["Nb", "4i", 0.0943, 0, 0.4509], ["Nb", "4i", 0.1801, 0, 0.9158], ["Nb", "4i", 0.3639, 0, 0.8147], ["Nb", "4i", 0.4511, 0, 0.2753], ["W", "4i", 0.2739, 0, 0.3649], ["Mo", "2a", 0, 0, 0]], "relaxed_in": "r²SCAN", "starting_structure": "a calculated one from the Alexandria database"}, "values": {"unscreened_plasma_energy_of_free_electrons_eV": 6.28, "least_unscreened_plasma_energy_over_polarisations_eV": 6.14, "polarisation_of_plasmon_and_onset": "none, as they are those of the mean ε", "lowest_plasmon_eV": 11.54, "interband_onset_eV": null, "reflectance_percent": {"450 nm": 57, "550 nm": 58, "633 nm": 60, "650 nm": 61}, "permittivity_at_633_nm": {"ε1": -4.1, "ε2": 25}, "interband_ε2": {"0.5 eV": 107, "0.75 eV": 56, "1 eV": 30, "1.25 eV": 23, "1.5 eV": 22, "2 eV": 24, "3 eV": 20, "5 eV": 24}, "plasmonic_quality_−ε1/ε2_at_633_nm": 0.16, "colour_CIELAB": {"L*": 81, "a*": 2, "b*": 1, "C*": 2}, "sunlight_absorbed_by_an_opaque_piece_percent": 32, "daylight_through_a_10_nm_film_percent": 18, "width_of_hyperbolic_range_eV": 0.0, "absorption_of_a_small_sphere_in_water_um2_per_um3": {"400 to 700 nm": 12, "700 to 1350 nm": 4.1}, "mean_interband_ε2_from_800_to_2500_nm": 42}, "ground_state": {"method": "r²SCAN", "program": "dft", "energy_above_hull_meV_per_atom": 8, "magnetic_order": "none"}, "notes_on_the_results": {"notes": ["The free electrons' plasma energy is 6.28 eV (6.5 at 43° from a, 6.2 at 12° from c and 6.1 along b). The mean ε₁ first rises through zero at 3.70 eV, but with an ε₂ of 15 that is too damped to count as a plasmon. The lowest zero that is sharp, or has little loss, is the plasmon at 11.54 eV.", "Up to 8 eV, the mean ε₂ of the transitions between bands has a local peak of 26 at 4.9 eV. It is already over 1 at 0.3 eV, the lowest energy that is looked at, so no onset is given. A clear window, in which it stays under 1 just above the plasmon, is looked for only where the plasmon lies under 5 eV.", "Between 0.5 and 5 eV, a small sphere of it in water absorbs with its most prominent peak at 3.70 eV, where its cross-section for each volume is 25 μm² per μm³ and ε is −0.07 + 15i. The sphere's plasmon needs ε₁ near −3.5 and a small ε₂."]}, "run_times": {"this_property": ["r²SCAN single point with independent-particle optics (11 atoms, 320 k-points, 80-point k-mesh for the optics, 188 bands, k·p interpolation between the k-points): 55 s on 16 vCPUs (AMD EPYC)."]}}